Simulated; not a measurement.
{"formula": "Li4MnCl6F", "space_group": "I-4m2", "property": "relaxed structure and formation energy", "method": {"name": "r²SCAN+U (U = 1.7 eV on Mn)", "program": "dft", "known_error": "On oxides and halides with a U in our tests, it missed measured formation enthalpies by 0.03 eV per atom and volumes by 1% on average. Its competing phases and elements may have used any of our builds. Put on one zero, their energies agreed within 0.13 meV per atom in nine of ten, but about one magnetic run in fifty ended in another state."}, "notes": ["A learned potential took the relaxation's first steps, and DFT finished it. No distortion of lower symmetry was looked for, except any that an order of spins or orbitals brings, so the crystal may be unstable against one.", "The hull is built from a list of measured and predicted phases of these elements, in the same method. Most of those were relaxed by a learned potential and then loosely by DFT, which in a few left the potential's cell as it was.", "The energies of the metals with a U, and of O₂, F₂ and Cl₂, each have a shift that is fitted to measured formation enthalpies.", "In our tests on fluorides of Cr and Co, the method favoured the metal's higher valence by about 0.2 eV per metal atom, which bears on the energy above the hull.", "A label such as Cl1 counts that element's sites, in the structure's order.", "The formation energy is relative to bcc Li, Mn's fitted energy, Cl₂'s fitted energy and F₂'s fitted energy.", "Our list of phases has no other structure of this formula, so none was compared.", "In our tests on five chlorides and bromides, the gap in r²SCAN with a U was up to 1.5 eV too narrow. We have tested no fluoride, whose gap may be several eV too narrow.", "r²SCAN+U can choose the wrong magnetic order, or give one to a crystal that really has none.", "With a U, an order of the d orbitals can distort a crystal far more than it really does."], "caution": "Some of these results are doubtful; see the notes after them.", "values": {"formation_energy_eV_per_atom": -1.929, "energy_above_hull_meV_per_atom": 53, "band_gap_eV": 0.32, "gap_is_direct": false, "least_direct_gap_eV": 0.47, "density_g_per_cm3": 2.01, "volume_Å3_per_atom": 21.59, "magnetic_order": "ferromagnetic", "kind_of_order_is_decided_in_this_method": true, "net_moment_μB_per_formula_unit": 4.0, "dimensions_of_bonding": 3, "is_polar": false, "nearest_neighbours_Å": {"Li–F": 1.87, "Li–Cl": 2.3, "Mn–Cl": 2.33}, "neighbours": {"Li": "1 F at 1.87 Å and 3 Cl (1 at 2.30 and 2 at 2.42 Å) [LiFCl₃ tetrahedron, angles 99 to 115°]", "Mn": "6 Cl (4 at 2.33 and 2 at 2.58 Å) [MnCl₆ octahedron, uneven bonds]", "Cl1": "2 Li at 2.30 Å (118° apart) and 1 Mn at 2.58 Å", "Cl2": "1 Mn at 2.33 Å and 2 Li at 2.42 Å", "F": "4 Li at 1.87 Å"}, "shortest_distances_of_other_pairs_Å": {"Li–Li": 3.03}, "lowest_mixture_of_other_formulas": [{"formula": "LiMnCl4", "space_group": "P-1", "share_of_atoms": 0.5, "formation_energy_eV_per_atom": -1.53, "structure_is_from": "Alexandria"}, {"formula": "LiCl", "space_group": "Fm-3m", "share_of_atoms": 0.333, "formation_energy_eV_per_atom": -2.059, "structure_is_from": "the Materials Project"}, {"formula": "LiF", "space_group": "Fm-3m", "share_of_atoms": 0.167, "formation_energy_eV_per_atom": -3.182, "structure_is_from": "the Materials Project"}], "energy_above_that_mixture_meV_per_atom": 53}, "structure": {"cell": {"a": 6.979, "c": 10.641}, "sites": [["Li", "8i", 0.2832, 0, 0.6473], ["Mn", "2a", 0, 0, 0], ["Cl", "4e", 0, 0, 0.242], ["Cl", "8g", 0.236, 0.236, 0], ["F", "2c", 0, 0.5, 0.25]], "relaxed_in": "r²SCAN+U (U = 1.7 eV on Mn)", "before_relaxation": {"source": "a calculated one, made by putting other elements into a structure from the Materials Project or the Crystallography Open Database and relaxing it with the learned potential PET-OMat", "space_group": "F-43m", "cell": {"a": 10.154}, "sites": [["Li", "16e", 0.3572, 0.3572, 0.3572], ["Mn", "4a", 0, 0, 0], ["Cl", "24f", 0.2358, 0, 0], ["F", "4c", 0.25, 0.25, 0.25]]}}, "notes_on_the_results": {"notes": ["The crystal's relaxation began in space group F-43m with 12 atoms in the primitive cell, and didn't keep that symmetry.", "Through its 3 Cl and 1 F, Li shares corners with 6 Li (Li–F/Cl–Li 108 to 120°) and 3 Mn. Through its 6 Cl, Mn shares corners with 12 Li.", "The gap depends on the magnetic order: on the k-points of the final runs in r²SCAN+U, an order with opposed spins at +5.6 meV per Mn has a gap about 0.4 eV wider than the given order's.", "The starting structure's symmetry leaves electrons in a partly filled degenerate level, so strains that split it were tried too, and led to this state.", "Occupations of the d shells' natural orbitals, out of 1 for each spin, with U = 1.7 eV on Mn: Mn, majority 1.00 × 3, 0.99, 0.61 and minority 0.23, 0.15, 0.06, 0.05 × 2.", "The electrons with a U may settle in several states, and this is the lowest that a search found in this cell. The orbitals with a U have less symmetry than the starting structure, and the atoms were free to follow.", "The band gap is indirect, from Γ to the zone-boundary point k = (0.5, 0.5, 0.5). Both edges of the gap belong to the majority spin. The least direct gap within one spin lies at the zone-boundary point k = (0.5, 0.5, 0.5). Here k is in the reciprocal axes of the conventional cell."]}, "run_times": {"relaxation_and_ground_state": ["r²SCAN+U single point, 26 runs (spin-polarised): from 8 s (12 atoms, 4×4×4 k-mesh) to 34 s (12 atoms, 7×7×7 k-mesh) on 4 vCPUs (Intel Xeon), summing to 9.0 min.", "r²SCAN+U single point, 10 runs (spin-polarised): from 6 s (24 atoms, 64 k-points, light settings) to 36 s (24 atoms, 192 k-points) on 16 vCPUs, summing to 3.2 min.", "r²SCAN+U search for the lowest filling of the orbitals, 3 runs (12 atoms, spin-polarised, light settings): from 9 s to 41 s (both of those: 2×2×2 k-mesh) on 4 vCPUs (Intel Xeon), summing to 61 s.", "r²SCAN+U relaxation, 4 runs (12 atoms, spin-polarised): from 12 s (75 k-points, 5 steps) to 77 s (144 k-points, 10 steps) on 16 vCPUs (Intel Xeon), summing to 2.1 min.", "r²SCAN+U single point (24 atoms, 64 k-points, spin-polarised, light settings): 19 s on 16 vCPUs (Intel Xeon).", "r²SCAN+U single point with band energies, 2 runs (12 atoms, 144 k-points, spin-polarised): 14 s (bands at 26 k-points) and 28 s (bands at 61 k-points) on 16 vCPUs (Intel Xeon).", "Together these used 2.4 vCPU-hours."]}}